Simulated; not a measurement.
{"formula": "BiP3O9", "space_group": "C222_1", "property": "phonon spectrum", "method": {"name": "harmonic phonons by finite displacements in r²SCAN", "program": "Our DFT code for the forces and phonopy 4.13 for the interpolation, with our own scripts for the force constants and sums", "known_error": "In our tests of r²SCAN, 11 of 136 crystals with a measured structure had an imaginary mode, and in 7 crystals whose lowest mode was at 20i to 73i cm⁻¹, VASP's lay within 9 cm⁻¹ of it."}, "notes": ["The LO–TO splitting is from Born charges and ε∞ found by perturbation theory in our DFT code with r²SCAN.", "The optical frequencies at Γ are without the shift of the longitudinal modes.", "The zone's boundary is listed only where a wave doubles the cell.", "A negative frequency is an imaginary one.", "Wavevectors q are in the reciprocal axes of the conventional cell. After ≡ comes the shortest equivalent one.", "The vibrations are calculated without spin–orbit coupling, which can shift them with such heavy atoms.", "The remaining notes are on the crystal's structure and ground state.", "With spin–orbit coupling a gap in r²SCAN is usually too narrow, so it needn't be nearer the real one than the gap without."], "caution": "Some of these results are doubtful; see the notes after them.", "structure": {"cell": {"a": 8.614, "b": 11.151, "c": 7.241}, "sites": [["Bi", "4a", 0.1401, 0, 0], ["P", "4a", 0.7451, 0, 0], ["P", "8c", 0.0101, 0.3246, 0.4542], ["O", "4b", 0, 0.378, 0.25], ["O", "8c", 0.0181, 0.1942, 0.041], ["O", "8c", 0.1336, 0.3914, 0.9511], ["O", "8c", 0.1562, 0.3713, 0.5387], ["O", "8c", 0.1616, 0.0238, 0.6711]], "relaxed_in": "r²SCAN", "starting_structure": "a calculated one from the Alexandria database"}, "values": {"has_imaginary_modes": true, "most_imaginary_frequency_cm-1": -33, "most_imaginary_at": "q = (2/5, 0, 0)", "highest_frequency_cm-1": 1357, "optical_frequencies_at_gamma_cm-1": [21, 39, 42, 70, 75, 76, 76, 98, 110, 112, 112, 120, 136, 145, 149, 151, 153, 155, 188, 198, 201, 232, 256, 261, 264, 280, 281, 326, 326, 333, 336, 347, 348, 358, 376, 398, 426, 442, 450, 453, 461, 466, 479, 482, 514, 515, 523, 550, 550, 553, 567, 674, 679, 705, 750, 765, 814, 936, 986, 986, 1036, 1041, 1070, 1080, 1098, 1111, 1138, 1143, 1147, 1156, 1170, 1238, 1238, 1250, 1259], "highest_longitudinal_frequency_at_gamma_cm-1": 1352, "frequencies_at_zone_boundary_cm-1": {"q = (0, 0, 1/2)": [20, 20, 35, 35, 55, 55, 77, 77, 95, 95, 107, 107, 113, 113, 142, 142, 144, 144, 163, 163, 198, 198, 213, 213, 238, 238, 260, 260, 291, 291, 326, 326, 339, 339, 346, 346, 370, 370, 407, 407, 451, 451, 465, 465, 478, 478, 491, 491, 528, 528, 548, 548, 575, 575, 675, 675, 719, 719, 798, 798, 960, 960, 1012, 1012, 1070, 1070, 1076, 1076, 1119, 1119, 1162, 1162, 1220, 1220, 1240, 1240, 1251, 1251], "q = (1/2, 1/2, 0)": [25, 44, 56, 61, 69, 71, 73, 77, 86, 96, 100, 108, 121, 121, 122, 129, 148, 148, 163, 176, 179, 200, 203, 218, 225, 254, 260, 264, 284, 287, 323, 325, 329, 335, 337, 350, 354, 379, 401, 423, 445, 455, 461, 469, 470, 480, 490, 521, 527, 528, 550, 555, 558, 566, 679, 680, 699, 750, 763, 812, 936, 985, 997, 1035, 1048, 1072, 1078, 1108, 1115, 1138, 1144, 1150, 1154, 1172, 1242, 1247, 1285, 1327], "q = (1, 0, 0) ≡ (0, 1, 0)": [31, 57, 66, 67, 77, 77, 78, 87, 90, 102, 112, 115, 117, 118, 128, 138, 142, 143, 157, 181, 195, 204, 208, 209, 227, 248, 258, 259, 296, 303, 305, 325, 335, 336, 338, 344, 347, 379, 403, 421, 445, 458, 461, 478, 480, 489, 496, 521, 532, 538, 544, 555, 559, 561, 679, 683, 691, 751, 752, 810, 936, 982, 1001, 1043, 1057, 1060, 1078, 1081, 1104, 1133, 1143, 1148, 1156, 1175, 1239, 1249, 1297, 1357], "q = (1/2, 1/2, 1/2)": [45, 45, 68, 68, 70, 70, 77, 77, 96, 96, 113, 113, 120, 120, 137, 137, 158, 158, 175, 175, 200, 200, 223, 223, 238, 238, 263, 263, 286, 286, 321, 321, 333, 333, 348, 348, 366, 366, 408, 408, 456, 456, 469, 469, 476, 476, 500, 500, 533, 533, 553, 553, 568, 568, 678, 678, 716, 716, 791, 791, 953, 953, 1017, 1017, 1063, 1063, 1074, 1074, 1118, 1118, 1162, 1162, 1190, 1190, 1245, 1245, 1299, 1299], "q = (1, 0, 1/2)": [64, 64, 70, 70, 75, 75, 88, 88, 99, 99, 107, 107, 130, 130, 140, 140, 156, 156, 185, 185, 200, 200, 221, 221, 232, 232, 268, 268, 299, 299, 318, 318, 327, 327, 344, 344, 364, 364, 411, 411, 462, 462, 472, 472, 478, 478, 509, 509, 540, 540, 550, 550, 564, 564, 679, 679, 712, 712, 786, 786, 952, 952, 1019, 1019, 1051, 1051, 1077, 1077, 1118, 1118, 1159, 1159, 1182, 1182, 1244, 1244, 1324, 1324]}, "dispersion_cm-1": {"(ζ, 0, 0)": {"ζ = 0": [0, 0, 0, 21, 39, 42, 70, 75, 76, 77, 98, 110, 112, 120, 133, 136, 145, 149, 153, 155, 164, 188, 198, 232, 235, 261, 263, 264, 280, 282, 326, 327, 333, 336, 347, 348, 358, 376, 398, 426, 442, 450, 453, 466, 469, 482, 490, 515, 523, 534, 550, 550, 562, 567, 674, 679, 705, 750, 765, 814, 936, 986, 999, 1036, 1041, 1071, 1080, 1111, 1123, 1143, 1147, 1156, 1170, 1177, 1238, 1250, 1259, 1302], "ζ = 1/3*": [-37, 18, 40, 55, 55, 62, 66, 75, 90, 91, 96, 111, 113, 121, 128, 131, 146, 154, 157, 165, 170, 195, 199, 224, 229, 261, 263, 265, 279, 285, 324, 328, 328, 337, 345, 350, 353, 377, 399, 424, 442, 453, 463, 465, 471, 484, 485, 520, 522, 533, 549, 554, 557, 570, 676, 681, 701, 750, 760, 813, 936, 990, 994, 1037, 1043, 1071, 1078, 1111, 1123, 1142, 1147, 1150, 1155, 1185, 1238, 1248, 1270, 1310], "ζ = 1/2*": [-32, 33, 47, 60, 68, 71, 75, 77, 94, 100, 101, 114, 116, 118, 124, 126, 146, 151, 165, 167, 181, 199, 205, 220, 224, 257, 263, 263, 281, 291, 317, 327, 329, 337, 343, 343, 356, 378, 400, 423, 444, 457, 463, 471, 474, 482, 488, 521, 525, 532, 549, 553, 556, 570, 679, 682, 697, 750, 758, 811, 936, 990, 994, 1039, 1045, 1071, 1078, 1110, 1117, 1136, 1142, 1150, 1154, 1184, 1239, 1247, 1281, 1322], "ζ = 1": [31, 57, 66, 67, 77, 77, 78, 87, 90, 102, 112, 115, 117, 118, 128, 138, 142, 143, 157, 181, 195, 204, 208, 209, 227, 248, 258, 259, 296, 303, 305, 325, 335, 336, 338, 344, 347, 379, 403, 421, 445, 458, 461, 478, 480, 489, 496, 521, 532, 538, 544, 555, 559, 561, 679, 683, 691, 751, 752, 810, 936, 982, 1001, 1043, 1057, 1060, 1078, 1081, 1104, 1133, 1143, 1148, 1156, 1175, 1239, 1249, 1297, 1357]}, "(0, ζ, 0)": {"ζ = 0": [0, 0, 0, 21, 39, 42, 70, 75, 76, 76, 98, 110, 112, 112, 122, 145, 149, 151, 153, 155, 187, 198, 200, 201, 232, 256, 261, 266, 280, 281, 326, 327, 333, 336, 347, 348, 358, 376, 398, 426, 442, 450, 461, 466, 479, 482, 487, 514, 515, 523, 550, 553, 558, 567, 674, 679, 705, 750, 765, 817, 936, 985, 1020, 1036, 1041, 1070, 1080, 1098, 1111, 1138, 1144, 1147, 1157, 1170, 1238, 1238, 1259, 1352], "ζ = 1/6*": [-14, 16, 25, 30, 47, 52, 72, 75, 75, 78, 98, 107, 111, 115, 126, 144, 147, 148, 157, 158, 185, 198, 199, 201, 233, 256, 261, 265, 281, 282, 325, 326, 332, 336, 346, 347, 357, 377, 399, 426, 442, 450, 461, 467, 479, 483, 487, 515, 516, 523, 550, 553, 558, 567, 674, 678, 705, 750, 764, 816, 936, 985, 1018, 1038, 1041, 1071, 1080, 1095, 1111, 1137, 1144, 1147, 1157, 1170, 1238, 1243, 1259, 1353], "ζ = 1/2*": [14, 41, 45, 69, 72, 75, 76, 78, 85, 87, 99, 106, 111, 118, 133, 141, 143, 147, 161, 179, 179, 196, 201, 201, 232, 257, 260, 261, 289, 292, 314, 325, 333, 334, 344, 344, 351, 379, 401, 424, 442, 453, 460, 472, 480, 488, 489, 521, 524, 526, 550, 552, 559, 563, 677, 679, 700, 750, 758, 814, 935, 982, 1009, 1043, 1048, 1071, 1080, 1082, 1106, 1135, 1143, 1147, 1156, 1172, 1239, 1255, 1271, 1355], "ζ = 1": [31, 57, 66, 67, 77, 77, 78, 87, 90, 102, 112, 115, 117, 118, 128, 138, 142, 143, 157, 181, 195, 204, 208, 209, 227, 248, 258, 259, 296, 303, 305, 325, 335, 336, 338, 344, 347, 379, 403, 421, 445, 458, 461, 478, 480, 489, 496, 521, 532, 538, 544, 555, 559, 561, 679, 683, 691, 751, 752, 810, 936, 982, 1001, 1043, 1057, 1060, 1078, 1081, 1104, 1133, 1143, 1148, 1156, 1175, 1239, 1249, 1297, 1357]}, "(0, 0, ζ)": {"ζ = 0": [0, 0, 0, 21, 39, 43, 70, 75, 76, 86, 107, 112, 112, 120, 125, 136, 149, 151, 153, 155, 188, 193, 198, 201, 232, 256, 261, 264, 280, 281, 326, 326, 336, 340, 347, 348, 358, 376, 398, 426, 450, 453, 455, 461, 466, 479, 496, 514, 515, 523, 550, 550, 553, 578, 674, 679, 705, 750, 777, 814, 955, 985, 986, 1036, 1056, 1070, 1080, 1098, 1113, 1138, 1143, 1156, 1170, 1235, 1238, 1240, 1250, 1259], "ζ = 1/6*": [-12, 13, 32, 37, 41, 46, 67, 76, 85, 88, 100, 112, 116, 119, 130, 136, 148, 152, 156, 157, 191, 197, 199, 201, 233, 253, 260, 261, 281, 286, 323, 331, 334, 341, 346, 347, 360, 376, 399, 422, 450, 453, 457, 462, 468, 479, 493, 508, 519, 527, 548, 550, 559, 578, 674, 678, 706, 744, 781, 811, 956, 974, 998, 1029, 1060, 1070, 1079, 1090, 1114, 1131, 1150, 1169, 1171, 1235, 1239, 1240, 1250, 1258], "ζ = 1/4*": [-11, 18, 35, 39, 43, 59, 65, 77, 89, 91, 99, 112, 115, 117, 136, 137, 146, 150, 158, 161, 196, 198, 202, 203, 233, 249, 259, 261, 283, 289, 323, 333, 333, 341, 346, 347, 362, 375, 400, 419, 450, 452, 460, 464, 470, 479, 491, 503, 522, 528, 547, 550, 563, 578, 674, 677, 707, 738, 785, 809, 956, 969, 1003, 1024, 1063, 1070, 1079, 1084, 1115, 1127, 1153, 1168, 1184, 1234, 1239, 1239, 1250, 1256], "ζ = 1/2": [20, 20, 35, 35, 55, 55, 77, 77, 95, 95, 107, 107, 113, 113, 142, 142, 144, 144, 163, 163, 198, 198, 213, 213, 238, 238, 260, 260, 291, 291, 326, 326, 339, 339, 346, 346, 370, 370, 407, 407, 451, 451, 465, 465, 478, 478, 491, 491, 528, 528, 548, 548, 575, 575, 675, 675, 719, 719, 798, 798, 960, 960, 1012, 1012, 1070, 1070, 1076, 1076, 1119, 1119, 1162, 1162, 1220, 1220, 1240, 1240, 1251, 1251]}}, "density_of_states": {"bin_width_cm-1": 100, "percent_of_modes": [12, 15, 10, 11, 11, 9, 3, 4, 1, 3, 7, 8, 4, 1], "percent_imaginary": 0.2}, "mean_frequency_cm-1": null, "zero_point_energy_meV_per_atom": null, "vibrational_entropy_J_per_K_mol_atoms": null, "isochoric_heat_capacity_J_per_K_mol_atoms": null}, "ground_state": {"method": "r²SCAN", "program": "our DFT code", "energy_above_hull_meV_per_atom": 6, "magnetic_order": "none"}, "notes_on_the_results": {"notes": ["The force constants are from frozen waves at 6 distinct wavevectors, on a superlattice that is at least 14 Å across. One more wave was calculated, where the interpolation was imaginary.", "There are imaginary modes at 1 of the 7 wavevectors that were calculated. The lowest calculated mode is 33i cm⁻¹ at q = (2/5, 0, 0). It has 77% of its kinetic energy on O, 12% on P and 10% on Bi. O moves furthest. So the crystal would distort at 0 K, unless zero-point motion prevents it. Heat can make such a structure stable, which harmonic phonons can't show.", "The sums over the modes don't count as values, since they need every mode to be real. With every imaginary mode, which is 0.2% of all, taken as a real one of the same size, the sums over the zone give a mean frequency of 509 cm⁻¹, a zero-point energy of 94.6 meV per atom, and at 298 K an entropy of 18.4 and a heat capacity of 15.9 J/(K·mol of atoms). The lowest gap in the spectrum runs from 268 to 279 cm⁻¹.", "The dispersion's lines are in the reciprocal axes of the conventional cell, and run from Γ up to the wave that doubles the primitive cell. A point with * is interpolated, which is least sure for the lowest branches, and can make a real mode imaginary. At ζ = 0 the longitudinal modes have their shift for that direction. A mode with * that lies below the lowest calculated one may be the interpolation's own error. Here the interpolation may well make the lowest modes too soft.", "The remaining notes are on the crystal's structure and ground state.", "The crystal lies 6 meV per atom above another structure of this formula, a measured one (COD 2106720) in space group P2_1/c.", "Without spin–orbit coupling, a wide gap in r²SCAN of an oxide of Bi is typically within about 10% of the measured edge of absorption."]}, "run_times": {"this_property": ["Our DFT code, r²SCAN single point, 44 runs (26 atoms): from 23 s to 32 s (both of those: 32 k-points) on 4 vCPUs (AMD EPYC), summing to 20 min.", "Our DFT code, r²SCAN single point, 160 runs: from 15 s (52 atoms, 16 k-points) to 2.3 min (130 atoms, 12 k-points) on 16 vCPUs, summing to 88 min.", "Our DFT code, r²SCAN DFPT permittivity and Born charges with their ground state (26 atoms, 32 k-points, further k-points of its own for the field's response): 24 s on 16 vCPUs (AMD EPYC).", "phonopy, phonon spectrum and thermal properties from given force constants (26 atoms): 6 s on 4 vCPUs (AMD EPYC).", "phonopy, phonon density of states from given force constants (26 atoms): 3 s on 4 vCPUs (AMD EPYC).", "phonopy, phonon dispersion from given force constants (26 atoms): 2 s on 4 vCPUs (AMD EPYC).", "Together these used 25 vCPU-hours."]}}